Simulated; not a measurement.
{"series": "on bare W(110): first a precursor of Si dissociates at its bond to F; and in this step the two parts join again and leave", "what_changes": "the rest of the precursor", "about": "These values are gathered from the members' own records, and the series may have further members that aren't given here. A pair of members is compared in the methods that have both. The methods disagree on it if two put it in opposite orders, each by more than any stated margin, and it's otherwise too close to tell if one is within that margin. Signs are counted likewise. A percentage is null where the mean size is within the margin. Agreement between methods doesn't show that they're right.", "quantities": [{"quantity": "the largest rise on the whole way from the reactants to the products, any desorption included, in eV", "methods_and_checks": ["Plane-wave PAW DFT on slabs in the DFT code, with no zero-point terms. A learned potential proposed the structures, r²SCAN+rVV10 converged them, and any other method is a single point on those. This sort of step hasn't been checked against measurements. Where 17 of our saddles' energies from the gas were set against experiments, mostly for small molecules on silicon and metals, r²SCAN+rVV10 was off by 0.38 eV on average (70% of their mean size), and too low in 16. On the same structures the error was 0.30 eV (55%) in rev-vdW-DF2, 0.28 eV (51%) in RPBE. RPBE has no dispersion term, so can put a state that dispersion binds, as it does a large adsorbed molecule, far too high. The methods' agreement is therefore also counted without it."], "members": [{"member": "SiF₄", "note": "Its own record lists a doubt. No saddle was sought for its molecule's release from the metal.", "r²SCAN+rVV10": 1.34, "rev-vdW-DF2": 1.04, "RPBE": 0.64}, {"member": "SiMe₃F", "note": "Its own record lists a doubt. No saddle was sought for its molecule's release from the metal.", "r²SCAN+rVV10": 1.4, "rev-vdW-DF2": 1.05, "RPBE": 0.79}], "agreement": {"margin": 0.03, "all methods but RPBE": {"on_each_member's_sign": {"agree": 2, "disagree": 0}, "on_each_pair's_order": {"agree": 0, "disagree": 0, "too_close_to_tell": 1}}, "all methods": {"on_each_member's_sign": {"agree": 2, "disagree": 0}, "on_each_pair's_order": {"agree": 0, "disagree": 0, "too_close_to_tell": 1}}, "rev-vdW-DF2 against r²SCAN+rVV10": {"on_each_member's_sign": {"agree": 2, "disagree": 0}, "on_each_pair's_order": {"agree": 0, "disagree": 0, "too_close_to_tell": 1}, "mean_difference": -0.325, "mean_absolute_difference_as_percent_of_the_mean_size": 23.7, "mean_absolute_difference_in_changes_between_members_as_percent_of_their_mean_size": 83.3}, "RPBE against r²SCAN+rVV10": {"on_each_member's_sign": {"agree": 2, "disagree": 0}, "on_each_pair's_order": {"agree": 1, "disagree": 0}, "mean_difference": -0.655, "mean_absolute_difference_as_percent_of_the_mean_size": 47.8, "mean_absolute_difference_in_changes_between_members_as_percent_of_their_mean_size": 150.0}}}, {"quantity": "the reaction energy, in eV", "methods_and_checks": ["Plane-wave PAW DFT on slabs in the DFT code, with no zero-point terms. A learned potential proposed the structures, r²SCAN+rVV10 converged them, and any other method is a single point on those. This sort of step hasn't been checked against measurements. Where 17 of our saddles' energies from the gas were set against experiments, mostly for small molecules on silicon and metals, r²SCAN+rVV10 was off by 0.38 eV on average (70% of their mean size), and too low in 16. On the same structures the error was 0.30 eV (55%) in rev-vdW-DF2, 0.28 eV (51%) in RPBE. RPBE has no dispersion term, so can put a state that dispersion binds, as it does a large adsorbed molecule, far too high. The methods' agreement is therefore also counted without it."], "members": [{"member": "SiF₄", "note": "Its own record lists a doubt. No saddle was sought for its molecule's release from the metal.", "r²SCAN+rVV10": 1.34, "rev-vdW-DF2": 1.04, "RPBE": 0.13}, {"member": "SiMe₃F", "note": "Its own record lists a doubt. No saddle was sought for its molecule's release from the metal.", "r²SCAN+rVV10": 1.4, "rev-vdW-DF2": 1.05, "RPBE": -0.31}], "agreement": {"margin": 0.03, "all methods but RPBE": {"on_each_member's_sign": {"agree": 2, "disagree": 0}, "on_each_pair's_order": {"agree": 0, "disagree": 0, "too_close_to_tell": 1}}, "all methods": {"on_each_member's_sign": {"agree": 1, "disagree": 1}, "on_each_pair's_order": {"agree": 0, "disagree": 1}}, "rev-vdW-DF2 against r²SCAN+rVV10": {"on_each_member's_sign": {"agree": 2, "disagree": 0}, "on_each_pair's_order": {"agree": 0, "disagree": 0, "too_close_to_tell": 1}, "mean_difference": -0.325, "mean_absolute_difference_as_percent_of_the_mean_size": 23.7, "mean_absolute_difference_in_changes_between_members_as_percent_of_their_mean_size": 83.3}, "RPBE against r²SCAN+rVV10": {"on_each_member's_sign": {"agree": 1, "disagree": 1}, "on_each_pair's_order": {"agree": 0, "disagree": 1}, "mean_difference": -1.46, "mean_absolute_difference_as_percent_of_the_mean_size": 106.6, "mean_absolute_difference_in_changes_between_members_as_percent_of_their_mean_size": 833.3}}}]}